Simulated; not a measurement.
{"formula": "Rb2ReH9", "space_group": "P-62m", "property": "band gap under pressure", "method": {"name": "r²SCAN, from cells of slightly less and more volume with the shape and atoms relaxed, at 0 K", "program": "dft", "known_error": "In our tests of r²SCAN on nine mostly stiff crystals without moments, the gap's dE/d ln V was on average 1.0 eV from the measured one and its dE/dP 7 meV per GPa, though a soft crystal's error per GPa can be many times that."}, "notes": ["The slopes leave out spin–orbit coupling, which can change them.", "The remaining notes are on the crystal's structure and ground state.", "The gap in r²SCAN is typically 20 to 30% too narrow, by our tests.", "With spin–orbit coupling a gap in r²SCAN is usually too narrow, so it needn't be nearer the real one than the gap without."], "caution": "Some of these results are doubtful; see the notes after them.", "values": {"gap_slope_with_pressure_meV_per_GPa": null, "gap_slope_with_log_volume_eV": null, "least_direct_gap_slope_with_log_volume_eV": null, "hydrostatic_bulk_modulus_GPa": 17.4}, "structure": {"cell": {"a": 9.926, "c": 5.744}, "sites": [["Rb", "3f", 0.4094, 0, 0], ["Rb", "3g", 0.7378, 0, 0.5], ["Re", "1a", 0, 0, 0], ["Re", "2d", "1/3", "2/3", 0.5], ["H", "3f", 0.8313, 0, 0], ["H", "6i", 0.1216, 0, 0.2071], ["H", "6k", 0.1498, 0.519, 0.5], ["H", "12l", 0.2291, 0.6924, 0.2873]], "relaxed_in": "r²SCAN", "starting_structure": "a guess, made by putting other elements into another crystal's structure, and relaxing or resizing it with learned potentials"}, "ground_state": {"method": "r²SCAN", "program": "dft", "energy_above_hull_meV_per_atom": 0, "band_gap_eV": 5.55, "band_gap_with_spin_orbit_eV": 5.45, "magnetic_order": "none"}, "notes_on_the_results": {"notes": ["With 2% less and more volume (steps of 0.02 in ln V), and the shape and atoms relaxed, the pressure changes by +0.37 and −0.33 GPa, which is a bulk modulus of 17.4 GPa. Each 1% of volume changes a by 0.29% and c by 0.41%.", "The r²SCAN gap changes by +20 meV when squeezed and by −32 meV when stretched. Those make no single slope. The squeezed side alone gives a dE/d ln V of −1.01 eV and the stretched side −1.60, and neither counts as a result.", "The least direct gap changes by −2 meV when squeezed and by −40 meV when stretched. Those make no single slope. The squeezed side alone gives a dE/d ln V of 0.11 eV and the stretched side −1.98, and neither counts as a result."]}, "run_times": {"this_property": ["r²SCAN relaxation in a fixed cell, 7 runs (36 atoms, 112 k-points): from 17 s (1 step) to 37 s (5 steps) on 16 vCPUs (Intel Xeon), summing to 2.9 min.", "r²SCAN single point with band energies, 3 runs (36 atoms, 36 k-points, bands at 28 k-points): 14 to 25 s each on 16 vCPUs (Intel Xeon), summing to 57 s.", "Together these used 62 vCPU-minutes."]}}